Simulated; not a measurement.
{"formula": "Ag2Cl13", "space_group": "P-1", "property": "magnetic moments under pressure", "method": {"name": "r²SCAN+rVV10, from cells of slightly less and more volume with the shape and atoms relaxed, at 0 K", "program": "dft", "known_error": "In our tests of r²SCAN on three strongly magnetic metals, the net moment's fall with pressure was within 12% of the measured one in two of them, but three times too small in YFe₂, and in 29 crystals whose d ln m/d ln V was 1 or more, another meta-GGA found no magnetic order in half, and typically differed by a factor of two in the rest."}, "notes": ["Its molecules, chains or layers are only weakly bound to one another, so the modulus, and any slope per GPa, is rough.", "The remaining notes are on the crystal's structure and ground state.", "DFT overbinds the Cl₃⁻ ion. In our test of the free ion, Cl⁻ and Cl₂ bind by 1.07 eV in CCSD(T), but by 1.50 in r²SCAN and 1.29 in HSE06. So a crystal that holds it can seem more stable than it is, by about that difference for each ion. In our tests on three salts of Br₃⁻ and I₃⁻, which are measured from the solid halogens, r²SCAN and HSE06 differed by under 0.1 eV, against 0.6 to 0.7 for those of F₃⁻.", "Without a U, r²SCAN+rVV10 can turn an insulating oxide or halide with moments into a metal.", "r²SCAN+rVV10 can give a metal moments that are too large, or that the real one lacks, and can choose the wrong order."], "caution": "The crystal's structure or ground state is in some doubt; see the notes after the results.", "values": {"log_moment_slope_with_log_volume": 0.03, "hydrostatic_bulk_modulus_GPa": 11.8}, "structure": {"cell": {"a": 6.791, "b": 7.637, "c": 7.701, "alpha": 96.04, "beta": 90.6, "gamma": 82.51}, "sites": [["Ag", "2i", 0.1095, 0.2773, 0.9524], ["Cl", "1a", 0, 0, 0], ["Cl", "2i", 0.1311, 0.8394, 0.3548], ["Cl", "2i", 0.1482, 0.7191, 0.5744], ["Cl", "2i", 0.1967, 0.5725, 0.9163], ["Cl", "2i", 0.3627, 0.2566, 0.5099], ["Cl", "2i", 0.4042, 0.1364, 0.8217], ["Cl", "2i", 0.3464, 0.3553, 0.2711]], "relaxed_in": "r²SCAN+rVV10", "starting_structure": "a calculated one from the Open Quantum Materials Database"}, "ground_state": {"method": "r²SCAN+rVV10", "program": "dft", "energy_above_hull_meV_per_atom": 61, "magnetic_order": "ferromagnetic", "kind_of_order_is_decided_in_this_method": false}, "notes_on_the_results": {"notes": ["With 2% less and more volume (steps of 0.02 in ln V), and the shape and atoms relaxed, in the same magnetic order, the pressure changes by +0.25 and −0.22 GPa, which is a bulk modulus of 11.8 GPa. Each 1% of volume changes a by 0.48%, b by 0.14% and c by 0.31%, and the angles too.", "The integral of the spin density's size, which is 0.07 μB per atom, changes by −0.16% when squeezed and by −0.05% when stretched, so d ln m/d ln V is 0.03. The net moment changes by 0.000 and −0.002 μB per formula unit.", "The remaining notes are on the crystal's structure and ground state.", "The crystal's relaxation moved far from the starting structure.", "The magnetic order is undecided, since a rougher run with opposed spins, which are slight within the atomic spheres, ended near or below parallel spins and wasn't followed up."]}, "run_times": {"this_property": ["r²SCAN+rVV10 relaxation in a fixed cell, 11 runs (15 atoms, 240 k-points, spin-polarised): from 70 s (1 step) to 4.3 min (6 steps) on 16 vCPUs (Intel Xeon), summing to 34 min."]}}